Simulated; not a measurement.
{"formula": "ZnRuO4", "space_group": "P2/c", "property": "lattice thermal conductivity", "of": {"temperature_K": 600}, "method": {"name": "the phonons' Boltzmann equation with three-phonon, four-phonon and isotope scattering but none by electrons or spins, and wave-like tunnelling between branches, on forces from r²SCAN", "program": "The DFT code, phono3py 4.13 and FourPhonon 1.3, with our own scripts for the force constants", "known_error": "In our test of r²SCAN near 300 K on 7 crystals with such strongly damped phonons, it was typically a factor of 1.4 from the measured value, and mostly too low. None of those was a metal or a magnet, or held hydrogen."}, "notes": ["The crystal is taken as perfectly ordered, and any mixing of its elements on one kind of site, as in a solid solution, would usually lower the conductivity, and greatly if their masses differ widely.", "The conductivity is a mean over directions, for the perfect lattice as it is at 0 K, whether or not that survives to this temperature.", "The force constants were fitted to the forces in 56 randomly displaced supercells, without the long-range forces of Born charges, for which the crystal's gap in r²SCAN is too narrow.", "The strongest bonds set the cubic forces' share, which says little of a loosely held atom.", "The carriers' medians are weighted by the heat that each mode carries, and that of the free path needn't be the product of the other two. These medians follow whichever modes still carry the heat, so more scattering can raise them.", "The carriers' speed along a direction is only its part that way, and the figures that name no direction are of the mean.", "Branches are counted from the lowest at each wavevector.", "The phonons' mesh has 729 wavevectors, and a listed mode's share of the heat is that of all its equivalent wavevectors together. The modes nearest Γ also stand for the longer waves that the mesh misses, so their shares, and those of the lowest frequencies, depend on the mesh.", "Tunnelling between branches is in the conductivity, and is left out of the shares of the heat and of the medians.", "The grains' walls are taken to scatter every phonon. The values by axis within one grain have the bulk crystal's tunnelling.", "As calculated, the crystal has no gap, or one of under 0.1 eV. Heat that electrons carry, which is most of a good metal's, is left out, and so is their scattering of phonons.", "An element's sites are numbered in the order in which the structure lists them.", "The heat capacity and the diffusivity too are the vibrations' alone.", "Wavevectors q are in the reciprocal axes of the conventional cell.", "The remaining notes are on the crystal's structure and ground state.", "r²SCAN can choose the wrong magnetic order, or give one to a crystal that really has none."], "caution": "Some of these results are doubtful; see the notes after them.", "values": {"conductivity_W_per_m_K": 2.7, "conductivity_by_axis_W_per_m_K": {"a": 2.3, "b": 1.9, "c": 3.9}, "isotopically_pure_conductivity_W_per_m_K": 2.7, "conductivity_in_100_nm_grains_W_per_m_K": 2.4, "conductivity_by_axis_within_one_100_nm_grain_W_per_m_K": {"a": 2.1, "b": 1.6, "c": 3.4}, "frequency_below_which_heat_is_carried_in_100_nm_grains_cm-1": {"50%": 89, "90%": 299}, "percent_of_heat_by_the_lowest_three_branches_in_100_nm_grains": 66, "lattice_thermal_diffusivity_mm2_per_s": 0.74, "isochoric_heat_capacity_MJ_per_m3_K": 3.61, "heat_carriers": {"median_free_path_nm": 6.8, "median_speed_km_per_s": 2.9, "median_lifetime_ps": 2.1, "percent_of_heat_capacity_that_carries_half_the_heat": 1.1}, "heat_carriers_along_the_best_direction": {"median_speed_km_per_s": 2.6, "median_lifetime_ps": 2.0, "percent_of_heat_capacity_that_carries_half_the_heat": 0.82}, "heat_carriers_along_the_worst_direction": {"median_speed_km_per_s": 2.0, "median_lifetime_ps": 2.9, "percent_of_heat_capacity_that_carries_half_the_heat": 0.34}, "frequency_below_which_heat_is_carried_cm-1": {"50%": 79, "90%": 278}, "percent_of_heat_by_frequency_cm-1": {"0 to 50": 23, "50 to 100": 39, "100 to 150": 15, "150 to 200": 5, "200 to 250": 5, "250 to 300": 4, "300 to 350": 2, "350 to 400": 2, "400 to 450": 1, "over 450": 4}, "percent_of_heat_by_branch": {"1": 23, "2": 23, "3": 25, "4": 3, "5": 2, "6": 2, "7 to 36": 22}, "modes_that_carry_the_most_heat": [{"branch": 3, "at": "q = (0, 0, 1/9)", "equivalent_wavevectors": 2, "frequency_cm-1": 51, "speed_km_per_s": 6.7, "lifetime_ps": 11, "percent_of_heat": 3.8}, {"branch": 3, "at": "q = (0, 1/9, 1/9)", "equivalent_wavevectors": 4, "frequency_cm-1": 66, "speed_km_per_s": 6.3, "lifetime_ps": 5.8, "percent_of_heat": 2.9}, {"branch": 3, "at": "q = (1/9, 0, 0)", "equivalent_wavevectors": 2, "frequency_cm-1": 47, "speed_km_per_s": 5.6, "lifetime_ps": 9.7, "percent_of_heat": 2.6}, {"branch": 3, "at": "q = (0, 1/9, 0)", "equivalent_wavevectors": 2, "frequency_cm-1": 41, "speed_km_per_s": 6.1, "lifetime_ps": 10, "percent_of_heat": 2.5}, {"branch": 2, "at": "q = (0, 1/9, 1/9)", "equivalent_wavevectors": 4, "frequency_cm-1": 33, "speed_km_per_s": 3.3, "lifetime_ps": 16, "percent_of_heat": 2.2}, {"branch": 1, "at": "q = (1/9, 1/9, 0)", "equivalent_wavevectors": 4, "frequency_cm-1": 27, "speed_km_per_s": 2.5, "lifetime_ps": 20, "percent_of_heat": 1.7}, {"branch": 2, "at": "q = (0, 1/9, 0)", "equivalent_wavevectors": 2, "frequency_cm-1": 24, "speed_km_per_s": 3.5, "lifetime_ps": 16, "percent_of_heat": 1.2}, {"branch": 3, "at": "q = (1/9, 1/9, 0)", "equivalent_wavevectors": 4, "frequency_cm-1": 62, "speed_km_per_s": 5.5, "lifetime_ps": 3.0, "percent_of_heat": 1.2}], "heat_capacity_weighted_anharmonic_linewidth_percent_of_frequency": 5.7, "cubic_forces_at_classical_thermal_displacements_percent_of_harmonic": 23, "four_phonon_percent_of_heat_carrying_phonons_scattering": 13, "tunnelling_percent_of_conductivity": 19}, "structure": {"cell": {"a": 4.575, "b": 5.546, "c": 5.027, "beta": 92.31}, "sites": [["Zn", "2e", 0, 0.1709, 0.25], ["Ru", "2f", 0.5, 0.6625, 0.25], ["O", "4g", 0.2374, 0.1314, 0.6033], ["O", "4g", 0.2838, 0.3869, 0.0706]], "relaxed_in": "r²SCAN", "starting_structure": "a calculated one from the Open Quantum Materials Database"}, "ground_state": {"method": "r²SCAN", "program": "dft", "energy_above_hull_meV_per_atom": 45, "magnetic_order": "antiferromagnetic"}, "notes_on_the_results": {"notes": ["The forces are those of the antiferromagnetic state that was calculated, at 0 K. Its spins then have less symmetry than the crystal, so the fit averages the force constants over their domains, and misses the harmonic forces by 3.7%. Heat that the spins carry is left out, and so is their scattering of phonons. That scattering would lower the lattice's part, above all where the spins are disordered. In our test at 300 K, MnF₂, MnO and MnTe, and NiO and Fe₂O₃ with a U, came out at 0.7 to 1.4 times their measured conductivities, but Cr₂O₃ at 3.4 times.", "The conductivity would be 12% higher without four-phonon scattering, and unchanged in the relaxation-time approximation.", "Our own correction for the longest sound waves, which phono3py's mesh samples poorly, gives 10% of the conductivity.", "Tunnelling isn't calculated again for the mean values without four-phonon scattering, with one isotope of each element and in grains, but is held at 0.52 W/(m K).", "By the fitted force constants, the lowest optical mode at Γ is 116 cm⁻¹, moving the atoms mostly along a, with 49% of its kinetic energy on Ru, 28% on Zn and 23% on O (14% on O1); and the lowest mode of the waves that double the cell, at q = (0, 1/2, 0), is 71 cm⁻¹, moving the atoms mostly along a, with 46% of its kinetic energy on Ru, 29% on Zn and 25% on O (16% on O2).", "At 600 K its phonons are strongly damped. Heat then also shifts their frequencies, which is left out, and can change the value by a third or more.", "A separate calculation of its harmonic spectrum, by frozen waves, found no imaginary mode at its own wavevectors.", "The remaining notes are on the crystal's structure and ground state.", "In its magnetic order, a distortion strains the crystal by up to 0.2% and shifts atoms by up to 0.01 Å, which is averaged out in the structure that is given.", "Without a U, the gap in r²SCAN of a compound with moments on an open d shell can be several times too narrow.", "The ground state leaves out spin–orbit coupling, which is strong on Ru, and can change or remove the moments, and with them the order and any gap."]}, "run_times": {"this_property": ["Drawing of randomly displaced supercells: 2 s on 4 vCPUs (AMD EPYC).", "r²SCAN single point, 62 runs (spin-polarised): from 92 s (72 atoms, 36 k-points) to 6.1 min (120 atoms, 36 k-points) on 16 vCPUs (AMD EPYC), summing to 3.5 h.", "phono3py and FourPhonon, phonon Boltzmann transport with three-phonon scattering and randomly sampled four-phonon processes, after a fit of force constants to given forces (12 atoms, 729 three-phonon q-points): 11 min on 16 vCPUs (AMD EPYC).", "Together these used 59 vCPU-hours."]}}